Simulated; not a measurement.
{"series": "The ions of ZrCl₃₋ₙ(OMe)ₙ, in the gas", "what_changes": "the number of Cl ligands that OMe replaces, n", "about": "These values are gathered from the members' own records, and the series may have further members that aren't given here. A pair of members is compared in the methods that have both. The methods disagree on it if two put it in opposite orders, each by more than any stated margin, and it's otherwise too close to tell if one is within that margin. Signs are counted likewise. A percentage is null where the mean size is within the margin. Agreement between methods doesn't show that they're right.", "quantities": [{"quantity": "the vertical ionisation energy, in eV", "methods_and_checks": ["Single points in PySCF, in a triple-zeta basis with diffuse functions (quadruple zeta for CCSD(T)), on ωB97X-D3(BJ) structures, with a shared spin–orbit shift and, unless the value is vertical, zero-point energy. A member may never have been made. The check that follows covers only the members that are marked as within it. On 24 measured vertical ionisation energies of transition metals' compounds (d⁰ and d¹⁰ halides and oxides, metallocenes and two carbonyls), ωB97M-V is off by a mean of 0.22 eV (2.3%), which passes the limit of 5% that was set beforehand, as do its trends."], "members": [{"member": "ZrCl3", "note": "It's within the check.", "ωB97M-V": 8.09, "PBE0-D3(BJ)": 8.06, "r²SCAN-D4": 8.0, "B2GP-PLYP-D3(BJ)": 8.03, "CCSD(T)": 8.08}, {"member": "ZrCl2(OMe)", "ωB97M-V": 7.38, "PBE0-D3(BJ)": 7.37, "r²SCAN-D4": 7.32, "B2GP-PLYP-D3(BJ)": 7.32, "CCSD(T)": 7.37}, {"member": "ZrCl(OMe)2", "ωB97M-V": 6.7, "PBE0-D3(BJ)": 6.7, "r²SCAN-D4": 6.67, "B2GP-PLYP-D3(BJ)": 6.63, "CCSD(T)": 6.7}, {"member": "Zr(OMe)3", "ωB97M-V": 6.08, "PBE0-D3(BJ)": 6.1, "r²SCAN-D4": 6.08, "B2GP-PLYP-D3(BJ)": 6.02, "CCSD(T)": 6.09}], "agreement": {"margin": 0.05, "all methods": {"on_each_member's_sign": {"agree": 4, "disagree": 0}, "on_each_pair's_order": {"agree": 6, "disagree": 0}}, "PBE0-D3(BJ) against ωB97M-V": {"on_each_member's_sign": {"agree": 4, "disagree": 0}, "on_each_pair's_order": {"agree": 6, "disagree": 0}, "mean_difference": -0.005, "mean_absolute_difference_as_percent_of_the_mean_size": 0.2, "mean_absolute_difference_in_changes_between_members_as_percent_of_their_mean_size": 2.4}, "r²SCAN-D4 against ωB97M-V": {"on_each_member's_sign": {"agree": 4, "disagree": 0}, "on_each_pair's_order": {"agree": 6, "disagree": 0}, "mean_difference": -0.045, "mean_absolute_difference_as_percent_of_the_mean_size": 0.6, "mean_absolute_difference_in_changes_between_members_as_percent_of_their_mean_size": 4.5}, "B2GP-PLYP-D3(BJ) against ωB97M-V": {"on_each_member's_sign": {"agree": 4, "disagree": 0}, "on_each_pair's_order": {"agree": 6, "disagree": 0}, "mean_difference": -0.0625, "mean_absolute_difference_as_percent_of_the_mean_size": 0.9, "mean_absolute_difference_in_changes_between_members_as_percent_of_their_mean_size": 0.4}, "CCSD(T) against ωB97M-V": {"on_each_member's_sign": {"agree": 4, "disagree": 0}, "on_each_pair's_order": {"agree": 6, "disagree": 0}, "mean_difference": -0.0025, "mean_absolute_difference_as_percent_of_the_mean_size": 0.1, "mean_absolute_difference_in_changes_between_members_as_percent_of_their_mean_size": 1.0}}}, {"quantity": "the adiabatic ionisation energy, in eV", "methods_and_checks": ["Single points in PySCF, in a triple-zeta basis with diffuse functions (quadruple zeta for CCSD(T)), on ωB97X-D3(BJ) structures, with a shared spin–orbit shift and, unless the value is vertical, zero-point energy. A member may never have been made. Each ion has the lowest form that any start reached. Other isomers weren't searched for, and may lie lower. The check that follows covers only the members that are marked as within it. On 23 measured adiabatic ionisation energies of transition metals' compounds (small oxides, carbonyls, Cp compounds and three monofluorides), ωB97M-V is off by a mean of 0.22 eV (2.9%), which passes the limit of 5% that was set beforehand, as do its trends."], "members": [{"member": "ZrCl3", "ωB97M-V": 7.89, "PBE0-D3(BJ)": 7.81, "r²SCAN-D4": 7.77, "B2GP-PLYP-D3(BJ)": 7.83, "CCSD(T)": 7.88}, {"member": "ZrCl2(OMe)", "ωB97M-V": 7.17, "PBE0-D3(BJ)": 7.11, "r²SCAN-D4": 7.08, "B2GP-PLYP-D3(BJ)": 7.1, "CCSD(T)": 7.16}, {"member": "ZrCl(OMe)2", "ωB97M-V": 6.49, "PBE0-D3(BJ)": 6.46, "r²SCAN-D4": 6.43, "B2GP-PLYP-D3(BJ)": 6.42, "CCSD(T)": 6.49}, {"member": "Zr(OMe)3", "ωB97M-V": 5.87, "PBE0-D3(BJ)": 5.88, "r²SCAN-D4": 5.87, "B2GP-PLYP-D3(BJ)": 5.82, "CCSD(T)": 5.89}], "agreement": {"margin": 0.05, "all methods": {"on_each_member's_sign": {"agree": 4, "disagree": 0}, "on_each_pair's_order": {"agree": 6, "disagree": 0}}, "PBE0-D3(BJ) against ωB97M-V": {"on_each_member's_sign": {"agree": 4, "disagree": 0}, "on_each_pair's_order": {"agree": 6, "disagree": 0}, "mean_difference": -0.04, "mean_absolute_difference_as_percent_of_the_mean_size": 0.7, "mean_absolute_difference_in_changes_between_members_as_percent_of_their_mean_size": 4.5}, "r²SCAN-D4 against ωB97M-V": {"on_each_member's_sign": {"agree": 4, "disagree": 0}, "on_each_pair's_order": {"agree": 6, "disagree": 0}, "mean_difference": -0.0675, "mean_absolute_difference_as_percent_of_the_mean_size": 1.0, "mean_absolute_difference_in_changes_between_members_as_percent_of_their_mean_size": 5.8}, "B2GP-PLYP-D3(BJ) against ωB97M-V": {"on_each_member's_sign": {"agree": 4, "disagree": 0}, "on_each_pair's_order": {"agree": 6, "disagree": 0}, "mean_difference": -0.0625, "mean_absolute_difference_as_percent_of_the_mean_size": 0.9, "mean_absolute_difference_in_changes_between_members_as_percent_of_their_mean_size": 1.0}, "CCSD(T) against ωB97M-V": {"on_each_member's_sign": {"agree": 4, "disagree": 0}, "on_each_pair's_order": {"agree": 6, "disagree": 0}, "mean_difference": 0.0, "mean_absolute_difference_as_percent_of_the_mean_size": 0.1, "mean_absolute_difference_in_changes_between_members_as_percent_of_their_mean_size": 1.5}}}, {"quantity": "the adiabatic electron affinity, in eV", "methods_and_checks": ["Single points in PySCF, in a triple-zeta basis with diffuse functions (quadruple zeta for CCSD(T)), on ωB97X-D3(BJ) structures, with a shared spin–orbit shift and, unless the value is vertical, zero-point energy. A member may never have been made. Each ion has the lowest form that any start reached. Other isomers weren't searched for, and may lie lower. The check that follows covers only the members that are marked as within it. On 36 measured adiabatic electron affinities of transition metals' compounds (mostly oxides and carbonyls, with only two halides), ωB97M-V is off by a mean of 0.20 eV (9.8%), which passes the limit of 12% that was set beforehand, as do its trends."], "members": [{"member": "ZrCl3", "note": "The methods disagree on the spin of ZrCl3⁻: the triplet is lower in PBE0-D3(BJ), by up to 0.02 eV. The relaxed ZrCl3⁻ is taken as the singlet in every method. In the reference determinant of B2GP-PLYP-D3(BJ), ZrCl3⁻ is a mixture of spins (⟨S²⟩ is 0.62, against 0.00 for a pure singlet), which makes B2GP-PLYP-D3(BJ) less sure.", "ωB97M-V": 1.42, "PBE0-D3(BJ)": 1.29, "r²SCAN-D4": 1.28, "B2GP-PLYP-D3(BJ)": 1.3, "CCSD(T)": 1.45}, {"member": "ZrCl2(OMe)", "ωB97M-V": 0.95, "PBE0-D3(BJ)": 0.8, "r²SCAN-D4": 0.79, "B2GP-PLYP-D3(BJ)": 0.91, "CCSD(T)": 1.02}, {"member": "ZrCl(OMe)2", "ωB97M-V": 0.56, "PBE0-D3(BJ)": 0.47, "r²SCAN-D4": 0.42, "B2GP-PLYP-D3(BJ)": 0.57, "CCSD(T)": 0.68}, {"member": "Zr(OMe)3", "ωB97M-V": 0.25, "PBE0-D3(BJ)": 0.2, "r²SCAN-D4": 0.17, "B2GP-PLYP-D3(BJ)": 0.3, "CCSD(T)": 0.4}], "agreement": {"margin": 0.05, "all methods": {"on_each_member's_sign": {"agree": 4, "disagree": 0}, "on_each_pair's_order": {"agree": 6, "disagree": 0}}, "PBE0-D3(BJ) against ωB97M-V": {"on_each_member's_sign": {"agree": 4, "disagree": 0}, "on_each_pair's_order": {"agree": 6, "disagree": 0}, "mean_difference": -0.105, "mean_absolute_difference_as_percent_of_the_mean_size": 13.2, "mean_absolute_difference_in_changes_between_members_as_percent_of_their_mean_size": 8.7}, "r²SCAN-D4 against ωB97M-V": {"on_each_member's_sign": {"agree": 4, "disagree": 0}, "on_each_pair's_order": {"agree": 6, "disagree": 0}, "mean_difference": -0.13, "mean_absolute_difference_as_percent_of_the_mean_size": 16.4, "mean_absolute_difference_in_changes_between_members_as_percent_of_their_mean_size": 6.2}, "B2GP-PLYP-D3(BJ) against ωB97M-V": {"on_each_member's_sign": {"agree": 4, "disagree": 0}, "on_each_pair's_order": {"agree": 6, "disagree": 0}, "mean_difference": -0.025, "mean_absolute_difference_as_percent_of_the_mean_size": 6.9, "mean_absolute_difference_in_changes_between_members_as_percent_of_their_mean_size": 14.4}, "CCSD(T) against ωB97M-V": {"on_each_member's_sign": {"agree": 4, "disagree": 0}, "on_each_pair's_order": {"agree": 6, "disagree": 0}, "mean_difference": 0.0925, "mean_absolute_difference_as_percent_of_the_mean_size": 11.6, "mean_absolute_difference_in_changes_between_members_as_percent_of_their_mean_size": 10.5}}}, {"quantity": "the peak of the total cross section for ionisation by electrons, in Å²", "methods_and_checks": ["The binary-encounter-Bethe (BEB) model, on PySCF's Hartree–Fock orbitals with its threshold moved to DFT's ionisation energy, or on G₀W₀'s levels from ωB97X-D3(BJ). Both have core potentials beyond Ne. On 1 measured peak cross section of a transition metal's compound, BEB on Hartree–Fock's levels is off by 0.30 Å² (2.0%), but that is too few to judge."], "members": [{"member": "ZrCl3", "BEB on Hartree–Fock's levels": 13.1, "BEB on G₀W₀'s levels": 14.7}, {"member": "ZrCl2(OMe)", "BEB on Hartree–Fock's levels": 14.5, "BEB on G₀W₀'s levels": 16.4}, {"member": "ZrCl(OMe)2", "BEB on Hartree–Fock's levels": 15.9, "BEB on G₀W₀'s levels": 18.2}, {"member": "Zr(OMe)3", "BEB on Hartree–Fock's levels": 17.5, "BEB on G₀W₀'s levels": 20.3}], "agreement": {"BEB on G₀W₀'s levels against BEB on Hartree–Fock's levels": {"on_each_member's_sign": {"agree": 4, "disagree": 0}, "on_each_pair's_order": {"agree": 6, "disagree": 0}, "mean_difference": 2.15, "mean_absolute_difference_as_percent_of_the_mean_size": 14.1, "mean_absolute_difference_in_changes_between_members_as_percent_of_their_mean_size": 27.4}}}, {"quantity": "the mean static electronic polarisability, in Å³", "methods_and_checks": ["ωB97M-V without its VV10 term, in PySCF, with all electrons in x2c-TZVPPall and diffuse functions. The polarisability is the electronic part alone, from the dipole in small static fields. The check that follows covers only the members that are marked as within it. On 16 measured polarisabilities (of hydrides, halides, three metallocenes and OsO4), ωB97M-V is off by a mean of 0.31 Å³ (3.6%), which passes the limit of 6% that was set beforehand, as do its trends."], "members": [{"member": "ZrCl3", "ωB97M-V": 12.7}, {"member": "ZrCl2(OMe)", "ωB97M-V": 13.7}, {"member": "ZrCl(OMe)2", "ωB97M-V": 14.9}, {"member": "Zr(OMe)3", "ωB97M-V": 16.3}]}]}